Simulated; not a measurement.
{"material": "amorphous SiO₂/largely crystalline HfO₂ with an oxide layer of Tl", "family": "dipole layers between amorphous silica and largely crystalline hafnia", "design": {"dopant": "Tl", "codopant": null, "share": 50}, "added_cations_1e14_per_cm2": {"Tl": 7.26}, "method": "Learned potentials made this structure. NEP89 quenched the two films, and PET-MAD relaxed them, and then, with every mass set to 25 u, melted the middle of the stack at 5000 K, held it at 3200 K for 4.5 ps, cooled it to 1400 K in 9 ps and then to 100 K, and relaxed it. r²SCAN at 500 eV (PAW, Γ point, dipole correction) then relaxed it for up to 12 steps, towards 0.12 eV/Å. Atoms tagged 0 stayed where the potentials put them, and those tagged 2 moved as one body. The undoped stacks' and crystalline oxides' values were calculated beforehand in the DFT code, with the same PAW files. A threshold shift is the vacuum step of a blank, which is the same stack with a layer of HfO₂, less this stack's.", "check_against_measurements": "This method missed its check: for six elements, differences between mean shifts were 0.32 V off, where 0.25 was allowed and predicting no change gives 0.44. That supports a large change's direction, and not its size. The other quantities are unchecked. No measured shift was compared for Tl.", "limits": "There is no silicon channel, gate metal or fixed charge, and the layer was put at the interface by hand. The potentials have no explicit long-range electrostatics. PET-MAD's energies favour large dipoles more than r²SCAN's do, so it probably exaggerates differences between layers. The slab's free faces can set its gap. The melt's height is fixed by an assumed volume for each oxide, which the added thickness mostly repeats.", "note": "This is one small glass. Its step scatters from glass to glass by 0.6 to 1.2 V, depending on the layer, so only the mean of many is a prediction. A state's shares are as the DFT code divides it among the atoms, and another division would give other shares.", "zero_of_the_shifts": "The blank only adds HfO₂ to HfO₂, which should shift nothing, yet its vacuum step lies 0.26 ± 0.05 V from that of the stack with no layer, for an unknown cause. So the zero of these shifts is unsure by about that much, and those from the blank were mostly more negative than the measured ones.", "threshold_shift_of_all_cells_V": {"mean": -1.111, "standard_error": 0.082, "cells": 122, "mean_from_the_stack_with_no_layer": -0.859}, "r2SCAN": {"vacuum_step_hafnia_less_silica_eV": -1.173, "slab_gap_eV": 2.769, "highest_filled_state_shares": {"Si": 0.01, "O": 0.6, "Hf": 0.02, "Tl": 0.37}, "lowest_empty_state_shares": {"Si": 0.01, "O": 0.29, "Hf": 0.08, "Tl": 0.63}, "threshold_shift_V": -0.909, "largest_force_left_eV_per_angstrom": 0.1, "dopants": {"Tl": {"effective_coordination_number": 3.01, "oxygen_bond_angstrom": 2.545, "share_of_its_oxygens_on_Si": 0.5, "share_of_its_oxygens_on_Hf": 0.5}}, "Si_O_Si_bridges": 47, "oxygens_on_one_Si": 3, "O_O_bonds": 0}, "structure_from_the_learned_potentials": {"cell_angstrom": [10.5, 10.5, 29.0], "elements": "Si Si Si O O Si O Si O O O O O Si O Si O Si O O O Si O O Si O O O O O Si Si Si O Si Si O Si O O O O Si O Si O O O O O Si Si O O O Si Si O O O Si O O Si O O O O O O O O Hf O O O Hf O O O O O O O O O O O Hf Hf O O O O Hf O Hf Hf Hf Hf Hf O O O O Hf O Hf O Hf Hf O O O O Hf O O Hf O Hf Hf Hf O O Hf Hf O Hf Hf O O O O Hf O O O O O O O O O Tl O O Tl Tl O Tl Tl Tl Tl Tl O", "tags": "100000100111101010100010000011111100110000011010001111111110111101101000122212212212222111111221112121211212122211211122211221112212212111221221111111111111", "positions_angstrom": [[5.178, 6.959, 11.639], [4.351, 6.326, 8.769], [2.448, 8.462, 7.92], [2.838, 4.144, 6.08], [7.627, 9.33, 5.222], [5.653, 1.527, 7.669], [5.15, 0.706, 8.959], [7.677, 0.293, 5.916], [6.146, 0.677, 6.35], [9.893, 6.064, 14.726], [8.304, 9.62, 11.609], [4.119, 6.608, 10.374], [4.238, 7.459, 12.849], [7.079, 5.138, 6.022], [6.704, 1.164, 11.356], [1.261, 4.443, 6.33], [2.18, 3.996, 10.328], [0.442, 7.311, 6.27], [3.521, 10.189, 10.904], [1.574, 8.473, 6.536], [0.241, 3.421, 5.528], [9.214, 2.897, 5.845], [8.882, 7.0, 12.376], [8.537, 1.519, 5.186], [8.112, 7.9, 5.852], [5.745, 7.101, 8.61], [7.882, 7.853, 7.473], [10.353, 6.924, 7.721], [10.136, 3.515, 10.142], [9.146, 1.825, 12.042], [0.116, 7.39, 9.268], [8.262, 0.672, 11.177], [8.223, 7.896, 11.108], [0.555, 5.997, 10.013], [7.291, 6.694, 8.462], [4.309, 4.074, 6.758], [4.562, 0.944, 12.941], [5.485, 1.939, 12.031], [3.362, 9.729, 8.268], [4.557, 2.524, 7.071], [8.149, 4.062, 5.461], [8.451, 0.153, 7.334], [8.473, 1.536, 8.203], [9.645, 8.252, 10.196], [3.665, 0.292, 9.399], [7.405, 5.312, 7.614], [1.441, 8.353, 9.192], [3.285, 7.091, 7.834], [7.002, 2.208, 8.272], [9.685, 7.836, 5.418], [3.104, 0.414, 12.34], [9.169, 5.728, 13.36], [7.957, 6.641, 9.905], [5.641, 5.426, 12.023], [9.927, 4.426, 12.618], [9.29, 3.388, 11.518], [2.886, 2.598, 10.641], [8.828, 1.02, 9.69], [2.273, 1.789, 11.937], [4.376, 4.826, 8.193], [6.786, 4.428, 12.474], [6.507, 7.878, 11.448], [4.489, 2.705, 10.976], [0.812, 4.472, 9.552], [0.984, 4.418, 7.949], [2.72, 1.617, 9.353], [2.416, 9.943, 13.37], [9.368, 2.627, 7.443], [7.765, 3.942, 11.283], [7.318, 6.586, 5.288], [1.026, 5.926, 5.692], [5.529, 4.662, 5.833], [1.341, 9.941, 19.681], [3.834, 6.422, 21.992], [6.321, 1.176, 23.751], [3.834, 9.922, 21.993], [6.645, 2.932, 19.658], [6.363, 6.422, 21.794], [1.116, 6.418, 21.815], [5.233, 4.68, 19.981], [6.32, 4.674, 23.748], [3.521, 1.168, 23.812], [5.21, 8.194, 20.148], [8.76, 8.17, 23.814], [1.075, 4.669, 23.771], [6.321, 8.179, 23.744], [9.09, 2.915, 22.0], [7.994, 3.102, 18.052], [6.633, 9.926, 19.631], [3.941, 8.209, 18.563], [2.49, 8.172, 19.963], [7.774, 4.696, 20.0], [8.003, 9.767, 18.017], [6.362, 9.929, 21.79], [2.372, 6.419, 23.395], [7.74, 1.169, 19.71], [1.423, 6.4, 19.661], [9.209, 4.693, 18.577], [10.208, 1.167, 22.294], [9.246, 1.157, 18.258], [7.613, 9.92, 23.379], [5.239, 9.933, 18.162], [1.117, 9.92, 21.814], [4.56, 4.684, 16.273], [2.806, 2.827, 18.06], [2.372, 2.918, 23.394], [7.665, 5.053, 13.693], [10.205, 4.667, 22.297], [5.298, 6.595, 18.15], [7.613, 6.42, 23.381], [2.372, 9.919, 23.395], [9.09, 9.918, 21.998], [7.741, 8.163, 19.982], [5.236, 1.145, 20.162], [6.365, 2.918, 21.792], [1.387, 2.919, 19.634], [10.495, 1.174, 20.046], [9.237, 1.197, 16.271], [7.613, 2.916, 23.38], [3.52, 8.169, 23.811], [4.952, 4.672, 22.275], [4.003, 4.662, 18.214], [6.601, 6.416, 19.682], [1.118, 2.914, 21.812], [3.836, 2.921, 21.996], [9.206, 8.163, 18.603], [3.939, 1.144, 18.595], [5.289, 2.76, 18.172], [4.951, 8.173, 22.273], [4.953, 1.172, 22.274], [2.485, 4.664, 19.765], [1.076, 8.171, 23.772], [8.759, 4.666, 23.812], [10.48, 4.691, 20.15], [10.206, 8.17, 22.297], [8.037, 6.411, 18.1], [0.005, 3.014, 18.135], [10.48, 9.819, 18.191], [1.077, 1.171, 23.772], [8.763, 1.166, 23.813], [0.025, 6.45, 18.144], [9.09, 6.419, 22.002], [3.519, 4.671, 23.81], [2.512, 1.171, 19.998], [6.423, 6.518, 15.893], [6.025, 3.098, 13.048], [2.808, 6.5, 18.052], [3.444, 4.806, 14.171], [1.763, 7.728, 12.114], [10.472, 8.151, 20.171], [4.198, 8.986, 14.66], [6.353, 2.822, 15.936], [1.076, 7.233, 15.809], [7.855, 10.118, 15.327], [0.388, 2.53, 15.303], [2.768, 9.934, 18.127]]}, "structure_after_r2SCAN": {"cell_angstrom": [10.5, 10.5, 29.0], "elements": "Si Si Si O O Si O Si O O O O O Si O Si O Si O O O Si O O Si O O O O O Si Si Si O Si Si O Si O O O O Si O Si O O O O O Si Si O O O Si Si O O O Si O O Si O O O O O O O O Hf O O O Hf O O O O O O O O O O O Hf Hf O O O O Hf O Hf Hf Hf Hf Hf O O O O Hf O Hf O Hf Hf O O O O Hf O O Hf O Hf Hf Hf O O Hf Hf O Hf Hf O O O O Hf O O O O O O O O O Tl O O Tl Tl O Tl Tl Tl Tl Tl O", "tags": "100000100111101010100010000011111100110000011010001111111110111101101000122212212212222111111221112121211212122211211122211221112212212111221221111111111111", "positions_angstrom": [[5.225, 7.032, 11.58], [4.351, 6.326, 8.769], [2.448, 8.462, 7.92], [2.838, 4.144, 6.08], [7.627, 9.33, 5.222], [5.653, 1.527, 7.669], [5.147, 0.704, 8.951], [7.677, 0.293, 5.916], [6.146, 0.677, 6.35], [9.89, 6.042, 14.734], [8.355, 9.647, 11.602], [4.11, 6.669, 10.362], [4.328, 7.532, 12.822], [7.079, 5.138, 6.022], [6.728, 1.17, 11.316], [1.261, 4.443, 6.33], [2.244, 4.055, 10.284], [0.442, 7.311, 6.27], [3.504, 10.226, 10.884], [1.574, 8.473, 6.536], [0.241, 3.421, 5.528], [9.214, 2.897, 5.845], [8.914, 7.036, 12.37], [8.537, 1.519, 5.186], [8.112, 7.9, 5.852], [5.745, 7.101, 8.61], [7.882, 7.853, 7.473], [10.353, 6.924, 7.721], [10.223, 3.477, 10.148], [9.156, 1.844, 12.04], [0.118, 7.386, 9.261], [8.289, 0.69, 11.164], [8.256, 7.931, 11.089], [0.534, 5.995, 10.016], [7.291, 6.694, 8.462], [4.309, 4.074, 6.758], [4.583, 0.994, 12.887], [5.508, 1.966, 11.96], [3.362, 9.729, 8.268], [4.557, 2.524, 7.071], [8.149, 4.062, 5.461], [8.451, 0.153, 7.334], [8.473, 1.536, 8.203], [9.655, 8.274, 10.166], [3.652, 0.314, 9.377], [7.405, 5.312, 7.614], [1.449, 8.339, 9.192], [3.285, 7.091, 7.834], [7.002, 2.208, 8.272], [9.685, 7.836, 5.418], [3.114, 0.481, 12.312], [9.189, 5.75, 13.335], [7.981, 6.65, 9.895], [5.716, 5.49, 11.885], [9.956, 4.452, 12.594], [9.337, 3.395, 11.498], [2.912, 2.636, 10.592], [8.858, 1.037, 9.683], [2.295, 1.853, 11.897], [4.376, 4.826, 8.193], [6.829, 4.468, 12.35], [6.545, 7.952, 11.378], [4.521, 2.713, 10.888], [0.845, 4.483, 9.548], [0.984, 4.418, 7.949], [2.712, 1.643, 9.314], [2.432, 10.007, 13.34], [9.368, 2.627, 7.443], [7.836, 3.97, 11.191], [7.318, 6.586, 5.288], [1.026, 5.926, 5.692], [5.529, 4.662, 5.833], [1.645, 10.747, 19.232], [4.155, 7.238, 21.546], [6.642, 1.992, 23.305], [4.155, 10.737, 21.548], [6.946, 3.758, 19.238], [6.685, 7.238, 21.348], [1.438, 7.234, 21.37], [5.552, 5.511, 19.574], [6.641, 5.489, 23.303], [3.843, 1.984, 23.366], [5.52, 9.014, 19.692], [9.082, 8.986, 23.369], [1.397, 5.484, 23.326], [6.642, 8.994, 23.298], [9.412, 3.731, 21.554], [8.278, 3.902, 17.624], [6.916, 10.739, 19.188], [4.242, 9.019, 18.107], [2.804, 8.981, 19.515], [8.091, 5.513, 19.551], [8.291, 10.581, 17.6], [6.684, 10.745, 21.344], [2.694, 7.235, 22.949], [8.029, 1.982, 19.285], [1.731, 7.212, 19.212], [9.495, 5.498, 18.107], [10.529, 1.983, 21.849], [9.53, 1.951, 17.855], [7.935, 10.736, 22.933], [5.53, 10.759, 17.712], [1.439, 10.736, 21.368], [4.811, 5.482, 15.868], [3.079, 3.633, 17.615], [2.694, 3.733, 22.949], [7.678, 5.079, 13.6], [10.526, 5.482, 21.851], [5.597, 7.39, 17.72], [7.935, 7.236, 22.936], [2.694, 10.735, 22.95], [9.411, 10.734, 21.552], [8.053, 8.984, 19.561], [5.534, 1.946, 19.722], [6.686, 3.734, 21.346], [1.685, 3.734, 19.191], [10.799, 1.986, 19.615], [9.465, 2.011, 15.868], [7.934, 3.732, 22.935], [3.842, 8.985, 23.365], [5.273, 5.487, 21.83], [4.313, 5.461, 17.805], [6.912, 7.236, 19.24], [1.439, 3.729, 21.367], [4.157, 3.736, 21.55], [9.49, 8.978, 18.172], [4.224, 1.96, 18.165], [5.56, 3.606, 17.793], [5.272, 8.989, 21.827], [5.274, 1.987, 21.829], [2.794, 5.474, 19.335], [1.398, 8.986, 23.326], [9.081, 5.482, 23.367], [10.784, 5.511, 19.684], [10.528, 8.985, 21.851], [8.342, 7.239, 17.677], [0.296, 3.807, 17.7], [10.769, 10.642, 17.756], [1.398, 1.987, 23.326], [9.084, 1.982, 23.368], [0.332, 7.246, 17.673], [9.412, 7.235, 21.557], [3.841, 5.487, 23.364], [2.811, 1.986, 19.566], [6.672, 7.112, 15.416], [6.056, 3.155, 12.927], [3.093, 7.304, 17.611], [3.626, 5.069, 13.924], [1.861, 7.81, 11.981], [10.787, 8.95, 19.715], [4.157, 9.091, 14.659], [6.808, 3.219, 15.652], [1.262, 7.372, 15.39], [8.365, 10.721, 14.896], [0.773, 3.251, 15.06], [3.055, 10.753, 17.696]]}, "run_times": ["melt and quench of 2 cells with the learned potential PET-MAD, 64 runs (156 atoms): 1,839 to 5,260 s each on 4 vCPUs (AMD EPYC, Intel Xeon).", "r²SCAN relaxation, 122 runs (156 atoms): 89 to 1,435 s each on 16 vCPUs (AMD EPYC, Intel Xeon).", "HSE06 single point, 4 runs (156 atoms): 441 to 870 s each on 16 vCPUs (AMD EPYC, Intel Xeon)."]}